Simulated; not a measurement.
{"formula": "Sc4CoPt", "space_group": "C2/c", "property": "a calculation that gave no result", "of": {"calculation": "a calculation of field gradients", "settings": {"element": "Pt", "spin_orbit": false}}, "method": {"name": "a calculation of field gradients, for the crystal as relaxed in r²SCAN", "program": "dft"}, "notes": ["The remaining notes are on the crystal's structure and ground state.", "r²SCAN puts the magnetic metals Cr, Fe and Co too low in energy beside many of their compounds, so one that has been made can seem unstable, most of all where that element is among its competing phases.", "r²SCAN can give a metal moments that are too large, or that the real one lacks, and can choose the wrong order."], "structure": {"cell": {"a": 8.156, "b": 12.113, "c": 5.611, "beta": 120.28}, "sites": [["Sc", "8f", 0.1229, 0.1742, 0.0917], ["Sc", "8f", 0.2052, 0.4352, 0.2914], ["Co", "4e", 0, 1.0004, 0.25], ["Pt", "4e", 0, 0.6376, 0.25]], "relaxed_in": "r²SCAN", "starting_structure": "a calculated one from the Alexandria database"}, "ground_state": {"method": "r²SCAN", "program": "dft", "energy_above_hull_meV_per_atom": 62, "magnetic_order": "antiferromagnetic"}, "notes_on_the_results": {"notes": ["The electrons settled in another state when they were calculated again."]}, "run_times": {"this_calculation": ["r²SCAN single point with electric field gradients (24 atoms, 378 k-points, spin-polarised, 800 eV cutoff): 16 min on 32 vCPUs (AMD EPYC).", "r²SCAN single point with electric field gradients, 2 runs (24 atoms, 180 k-points, spin-polarised, 800 eV cutoff): 9.5 to 9.6 min each on 16 vCPUs (AMD EPYC).", "Together these used 13 vCPU-hours."]}}